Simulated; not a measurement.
{"formula": "Hf5CuPb3", "space_group": "P6_3/mcm", "property": "pair of antisites", "of": {"defect": "Cu and Pb on each other's sites", "charge": 0}, "method": {"name": "r²SCAN supercell, relaxed in a fixed cell", "program": "dft", "known_error": "It wasn't checked against measurement; in our tests larger cells changed it by up to 0.52 eV, and may change it by more where the two atoms aren't neighbours or leave their sites."}, "notes": ["Two nearby atoms of unlike elements, from among Cu, Hf and Pb, were exchanged in a supercell of 54 atoms that repeats every 10.5 Å, and all atoms were relaxed in the fixed cell.", "An element's sites are numbered in the order in which the structure lists them.", "The values leave out spin–orbit coupling."], "values": {"energy_to_exchange_two_nearby_atoms_eV": 1.25}, "structure": {"cell": {"a": 8.662, "c": 5.854}, "sites": [["Hf", "4d", "1/3", "2/3", 0], ["Hf", "6g", 0.2554, 0, 0.25], ["Cu", "2b", 0, 0, 0], ["Pb", "6g", 0.6114, 0, 0.25]], "relaxed_in": "r²SCAN", "starting_structure": "a calculated one from the Materials Project"}, "ground_state": {"method": "r²SCAN", "program": "dft", "energy_above_hull_meV_per_atom": 0, "magnetic_order": "none"}, "notes_on_the_results": {"notes": ["The cheapest pair is Cu–Pb (3.67 Å), whose exchange takes 1.25 eV.", "The mean distance to the atoms that were nearest to each site goes from 2.72 to 2.85 Å with Pb on Cu's site (6 Hf and 2 Cu) and from 3.06 to 2.90 Å with Cu on Pb's site (9 Hf, which end at 2.81 to 3.06 Å).", "A learned potential (PET-OMat) gave DFT its first guesses, and found no other low minimum by pushing the atoms around this pair, leaving aside any in which it goes back. Also relaxed: Cu–Hf2 (2.65 Å), 0.56 eV higher; Hf1–Pb (3.05 Å), 1.07 eV higher. That comparison is only on the relaxation's coarser k-points. Further pairs were relaxed only with that potential, which puts Hf2–Pb (2.96 Å), Hf2–Pb (3.15 Å), Hf2–Pb (3.08 Å) and Cu–Hf1 (5.00 Å) higher, though it can misrank them."]}, "run_times": {"this_property": ["The learned potential PET-OMat, relaxations of a supercell with an antisite pair (54 atoms, 7 defect positions): 27 s on 16 vCPUs (AMD EPYC).", "r²SCAN relaxation in a fixed cell, 4 runs (54 atoms, 3×3×3 k-mesh): from 2.0 min (8 steps) to 2.9 min (7 steps) on 16 vCPUs, summing to 10 min.", "r²SCAN single point, 8 runs: from 23 s (18 atoms, 384 k-points) to 5.8 min (54 atoms, 128 k-points) on 16 vCPUs, summing to 27 min.", "r²SCAN single point (18 atoms, 81 k-points): 43 s on 4 vCPUs (Intel Xeon).", "Together these used 10 vCPU-hours.", "Its runs, timed or not, include those on the perfect crystal."]}}